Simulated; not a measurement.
{"formula": "BiZr4Te3", "space_group": "Pmmn", "property": "plasma frequency and Fermi velocity", "method": {"name": "r²SCAN+rVV10", "program": "The DFT code and BoltzTraP2 26.3.1", "known_error": "In our tests on 28 metals, its plasma frequencies missed the measured ones by 13% in the median and were mostly too high, most of all in the magnets Fe and FeSn, at 1.7 and 2.6 times the measured."}, "notes": ["BoltzTraP2 interpolated the bands from 620 irreducible k-points. The sums over the Fermi surface are at 300 K, without spin–orbit coupling. The plasma frequency is Drude's, unscreened. All electrons are taken to have one mean free path λ, which isn't calculated. Correlations that make electrons heavier are left out."], "values": {"plasma_frequency_eV": 2.33, "rms_fermi_velocity_1e5_m_per_s": 2.85, "resistivity_times_mean_free_path_1e-16_ohm_m2": 31.6, "lowest_plasma_frequency_eV": 2.01, "highest_plasma_frequency_eV": 2.57, "resistivity_times_mean_free_path_along_best_axis_1e-16_ohm_m2": 25.3, "resistivity_times_mean_free_path_along_worst_axis_1e-16_ohm_m2": 48.4}, "structure": {"origin_choice": 2, "cell": {"a": 5.364, "b": 10.728, "c": 7.151}, "sites": [["Bi", "2a", 0.25, 0.25, 0.1851], ["Zr", "2a", 0.25, 0.25, 0.6286], ["Zr", "2b", 0.25, 0.75, 0.6242], ["Zr", "4e", 0.25, 0.5006, 0.3719], ["Te", "2b", 0.25, 0.75, 0.1997], ["Te", "4e", 0.25, 0.5006, 0.7965]], "relaxed_in": "r²SCAN+rVV10", "starting_structure": "a calculated one from the Alexandria database"}, "ground_state": {"method": "r²SCAN+rVV10", "program": "dft", "energy_above_hull_meV_per_atom": 31, "magnetic_order": "none"}, "notes_on_the_results": {"notes": ["The plasma frequency is 2.57 eV along a, 2.39 along b and 2.01 along c, with a root mean square of 2.33. On their own k-mesh, these sums have 0.66 states per eV and atom at the Fermi level.", "The resistivity times λ is 25.3 × 10⁻¹⁶ Ω m² along a, 28.8 along b and 48.4 along c, with a harmonic mean of 31.6."]}, "run_times": {"this_property": ["r²SCAN+rVV10 single point with band energies, 7 runs (16 atoms, 108 k-points): from 17 s (bands at 42 k-points) to 1.8 min (bands at 620 k-points) on 16 vCPUs, summing to 4.5 min.", "BoltzTraP2, band interpolation and Boltzmann transport, 4 runs (16 atoms, 10 bands): from 3 s (42 irreducible k-points) to 5 s (230 irreducible k-points) on 4 vCPUs (AMD EPYC), summing to 15 s.", "Together these used 74 vCPU-minutes."]}}